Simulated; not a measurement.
{"formula": "CsMnBr3", "space_group": "P6_3/mmc", "property": "the elastic constants, and the bulk, shear and Young's moduli", "method": {"name": "small strains, starting from the crystal as relaxed in optB88-vdW", "program": "VASP 6.6.1", "run_in": "optB88-vdW", "as_run": ["VASP strained the relaxed crystal, in optB88-vdW."], "in_general": "The cell is strained slightly along each independent direction, its atoms are relaxed, and the elastic constants are read from the stresses, in the ground state's own method and magnetic order. The moduli are Hill's means for a dense polycrystal at 0 K. They say how a perfect crystal gives at first, and nothing of when it yields or breaks. Our DFT code, VASP or ABINIT gives the forces and stresses, and our own scripts fit the constants to them. Outside our DFT code they also relax the atoms, and they correct VASP's stress for its cutoff."}, "notes": ["VASP strained the relaxed crystal, in optB88-vdW."], "values": {"bulk_modulus_in_GPa": 18, "shear_modulus_in_GPa": 8, "Young's_modulus_in_GPa": 22}, "structure": {"cell": {"a": 7.588, "c": 6.39}, "sites": [["Cs", "2c", "1/3", "2/3", 0.25], ["Mn", "2a", 0, 0, 0], ["Br", "6h", 0.8359, 0.6718, 0.25]], "relaxed_in": "optB88-vdW", "starting_structure": "a measured one from the Crystallography Open Database"}, "notes_on_the_results": {"notes": ["Elastic constants in GPa (atoms relaxed under strains of about 1%, x along a and y in the plane of a and b): C₁₁ = 33.3, C₁₂ = 12.1, C₁₃ = 7.8, C₃₃ = 42.4, C₄₄ = 4.7.", "A polycrystal, by Hill's mean: bulk modulus 18.3 GPa, shear modulus 8.4 GPa, Young's modulus 21.9 GPa, Poisson's ratio 0.30."]}, "run_times": {"this_calculation": ["The learned potential PET-OMat, finite-difference Hessian to precondition DFT's relaxation, 5 runs (10 atoms): 9 to 12 s each on 4 vCPUs (Intel Xeon), summing to 51 s.", "VASP, optB88-vdW relaxation in a fixed cell for the elastic constants, 5 runs (10 atoms, 80 k-points, spin-polarised): from 2.0 min (1 step) to 9.3 min (3 steps) on 16 vCPUs, summing to 26 min.", "Together these used 6.9 vCPU-hours."]}}